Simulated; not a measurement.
{"formula": "NaAgIrF6", "space_group": "P-31c", "property": "band gap", "method": {"name": "HSE06, without phonons or spin–orbit coupling", "program": "The DFT code (and the DFT code for the ground state's spin–orbit coupling)", "known_error": "In our one test on a magnet of a 4d or 5d metal HSE06's gap was about 2 eV wider than the measured one, and in 44 magnetic insulators of 3d metals it missed by 0.7 eV on average."}, "notes": ["The least direct gap is taken within one spin.", "HSE06 with spin–orbit coupling isn't set up here for magnets.", "Spin–orbit coupling, which is left out, may change this gap.", "An atomic sphere holds only a third to three quarters of a 4d or 5d ion's spin.", "The remaining notes are on the crystal's structure and ground state.", "The ground state's two gaps alone don't show whether spin–orbit coupling has inverted the bands.", "The magnetic orders were compared without spin–orbit coupling, which is strong on Ir, and can change which is lowest.", "r²SCAN can choose the wrong magnetic order, or give one to a crystal that really has none."], "caution": "The crystal's structure or ground state is in some doubt; see the notes after the results.", "structure": {"cell": {"a": 5.704, "c": 9.361}, "sites": [["Na", "2c", "1/3", "2/3", 0.25], ["Ag", "2b", 0, 0, 0], ["Ir", "2d", "2/3", "1/3", 0.25], ["F", "12i", 0.044, 0.3833, 0.6358]], "relaxed_in": "r²SCAN", "starting_structure": "a calculated one from the Alexandria database"}, "values": {"band_gap_eV": 1.72, "gap_type": "indirect, but nearly direct", "valence_top_at": "Γ", "conduction_bottom_at": "M", "least_direct_gap_eV": 1.75, "least_direct_gap_at": "Γ", "band_gap_with_spin_orbit_eV": null, "sizes_of_the_largest_moments_within_atomic_spheres_μB": {"Ir": 0.54}}, "ground_state": {"method": "r²SCAN", "program": "The DFT code, and the DFT code for spin–orbit coupling, in r²SCAN's locally collinear form", "energy_above_hull_meV_per_atom": 11, "band_gap_eV": 0.21, "band_gap_with_spin_orbit_eV": 0.49, "magnetic_order": "ferromagnetic", "kind_of_order_is_decided_in_this_method": false}, "notes_on_the_results": {"notes": ["Both edges belong to the minority spin.", "The remaining notes are on the crystal's structure and ground state.", "The magnetic order is undecided, since the lowest states are too close to rank with confidence.", "The gap depends on the order: in r²SCAN and on the same k-points, another state, with opposed spins and no net moment, has a gap that is 0.11 eV wider.", "A distortion to a lower symmetry strains the crystal by up to 0.8% and shifts atoms by up to 0.09 Å, which is averaged out in the structure that is given.", "Spin–orbit coupling takes the ground state's largest spin moment from 0.49 to 0.03 μB.", "The two runs' gaps are 0.49 eV with the coupling and 0.23 eV without it. The gap with the coupling is given as it stands, so its difference from the ground state's own gap includes the change of PAW data. The spins' common axis was held where it started, and another may be lower in energy.", "With spin–orbit coupling, Ir's spin density can point many ways within each atom, and r²SCAN has no unique form for that. The run with it takes the locally collinear form, which follows the spin's direction at each point. The gap and Ir's spin can depend strongly on that choice, and on the code. The projected form, which is the DFT code's default and takes only the spin along one axis, tends to give narrower gaps, and the multicollinear form wider ones. None is known to be the most accurate."]}, "run_times": {"this_property": ["HSE06 single point with band energies, 2 runs (18 atoms, 30 k-points, bands at 5 k-points, spin-polarised): 61 to 66 s each on 16 vCPUs."]}}